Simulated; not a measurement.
{"formula": "Sc2Mg2PtAuZn2", "space_group": "P-4m2", "property": "surface energy and work function", "of": {"face": "(0 0 1)", "terminations": ["half a plane of AuZn, with ScMg at 1.67 Å beneath it as cut", "half a plane of AuZn, with ScMg at 1.68 Å beneath it as cut"]}, "method": {"name": "r²SCAN on a slab", "program": "dft", "known_error": "In our r²SCAN tests, work functions were 0.2 eV too low on average and up to 0.7 (37 faces of 16 crystals), and five elements' mean surface energies within 21% of measurement; compounds' are untested."}, "notes": ["The surface stress is rough: in our test on one face of a metal, it went from 0.8 to 1.9 N/m with the mesh and the thickness.", "The cut leaves half of one plane on each side, and a face that ends in a whole plane can have very different values.", "The cut breaks 14.1 Au–Zn (3.26 to 3.28 Å), 9.4 Mg–Au (2.84 Å), 9.4 Mg–Zn (2.84 Å), 9.4 Sc–Au (2.86 Å), 9.4 Sc–Mg (3.35 Å), 9.4 Sc–Zn (2.86 Å) and 4.7 Pt–Zn (3.28 Å) bonds per nm², for the two new faces together.", "The slab's two sides differ, so its energy and stress are their means, and any pair of numbers is in the order of the terminations.", "The slab is bare and stoichiometric. A learned potential (PET-OMat) chose its cut and starting positions, from which r²SCAN relaxed it, with its middle held. A reconstruction may have been missed, and no other thickness was tried.", "The values leave out spin–orbit coupling."], "values": {"mean_surface_energy_J_per_m2": 1.43, "work_function_eV": [4.0, 4.08], "mean_tensile_surface_stress_averaged_over_directions_N_per_m": 1.2, "outer_atoms_move_out_from_slab_middle_A": [{"Au": -0.16, "Zn": 0.23}, {"Au": -0.11, "Zn": 0.13}]}, "structure": {"cell": {"a": 4.609, "c": 6.556}, "sites": [["Sc", "2g", 0, 0.5, 0.2425], ["Mg", "2g", 0, 0.5, 0.7535], ["Pt", "1a", 0, 0, 0], ["Au", "1c", 0.5, 0.5, 0.5], ["Zn", "1b", 0.5, 0.5, 0], ["Zn", "1d", 0, 0, 0.5]], "relaxed_in": "r²SCAN", "starting_structure": "a calculated one from the Open Quantum Materials Database", "slab": {"atoms": 32, "thickness_A": 13.1, "surface_cell": {"a": 4.61, "b": 9.22, "gamma": 90.0}}}, "ground_state": {"method": "r²SCAN", "program": "dft", "energy_above_hull_meV_per_atom": 28, "magnetic_order": "none"}, "notes_on_the_results": {"notes": ["Another cut of this face gives 1.4 J/m², as the mean of its two sides."]}, "run_times": {"this_property": ["The learned potential PET-OMat, first guess at the structure, which DFT may not use (8 atoms): 10 s on 4 vCPUs (Intel Xeon).", "The learned potential PET-OMat, screening and relaxations of candidate slabs, 3 runs (at most 112 atoms): from 24 s (1 face) to 4.4 min (13 faces) on 16 vCPUs, summing to 5.3 min.", "r²SCAN relaxation in a fixed cell, 4 runs (cell with vacuum): from 20 s (24 atoms, 48 k-points, 4 steps) to 1.9 min (32 atoms, 32 k-points, 6 steps) on 16 vCPUs, summing to 4.2 min.", "r²SCAN single point, 5 runs: from 34 s (16 atoms, 720 k-points) to 81 s (32 atoms, 72 k-points, cell with vacuum) on 16 vCPUs, summing to 4.3 min.", "r²SCAN single point, 3 runs (8 atoms): from 44 s (1,440 k-points) to 3.8 min (1,566 k-points) on 4 vCPUs (Intel Xeon), summing to 5.8 min.", "Together these used 4.1 vCPU-hours.", "These runs were for 4 cuts of its faces together."]}}